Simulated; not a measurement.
{"what": "the Zr 3d and O 1s XPS lines at a defect", "defect": "a vacancy of O", "place": "5.6 Å into the amorphous ZrO₂ from interface 2, amorphous ZrO₂ over amorphous Al₂O₃", "stack": "amorphous ZrO₂ on amorphous Al₂O₃", "series": ["XPS lines: the O vacancy in a stack of amorphous ZrO₂ on amorphous Al₂O₃, by its depth at interface 2, amorphous ZrO₂ over amorphous Al₂O₃"], "model": "The clean cell has 250 atoms and is 11.0 × 11.0 Å in the plane. It repeats 12 Å of amorphous ZrO₂ and 11 Å of amorphous Al₂O₃, with no vacuum. The periodic stack has 12 Å of amorphous ZrO₂ and 11 Å of amorphous Al₂O₃, with two abrupt interfaces and no hydrogen. Both glasses were melted and quenched together, with walls to keep their cations from mixing, on the learned potential NEP89, and then annealed on the learned potential PET-MAD, while a restraint kept the layers from polarising along the normal. This one was chosen from 8 that r²SCAN relaxed, by their energies, gaps, built-in fields and odd coordinations. It was made with Hf, of which Zr then replaced all. r²SCAN aged it by keeping whichever of 294 local disturbances lowered it, and relaxed its atoms and its period at a fixed area. The glass rearranged a little on that replacement, with atoms moving by up to 1.3 Å. It is one model of many possible local structures.", "method": "XPS binding energies by ΔSCF in VASP 6.6.1, with plane waves to 420 eV and PAW potentials, in the screened hybrid HSE06, the meta-GGA r²SCAN and the GGA PBEsol, each self-consistent. A binding energy is the total energy with one core electron taken from one atom, less the ground state's, with the atoms held. The valence electrons relax about the hole. The hole is spherical and has no spin, and the other core electrons are frozen, so there are no multiplets, spin–orbit splittings, satellites or widths. The structures were relaxed beforehand in our DFT code's HSE06. The runs have the one k-point (¼, ¼, ¼). The electron leaves the cell, and the hole's periodic images are removed by this study's own solution of Komsa and Pasquarello's model, with the layers' calculated optical permittivities. That leaves a lone hole at its nearest interface, with the thick layer on each side going on for ever, and with any layer of under 8.5 Å between them as it is. No layer has free carriers. The defect has the lowest form that a search found near its site, from starts that were built by rule or proposed by learned potentials. It's named as it was built, and its bonds show what it became. Only a few of the added and near atoms have a hole. Most near ones were picked for a bond to an added atom or for the largest change of their potential in our DFT code, so they aren't typical. Each charge has the spin that a search for lower electronic states found in our DFT code, and keeps it with the hole. Of the charges that stayed at the defect, those given are up to three that HSE06 has lowest as the Fermi level crosses the gap of amorphous ZrO₂, with the one at its top, and the neutral one of a bare O vacancy. None under −4 was tried, and those over +4 only for some impurities and added protons. The defect's own images are removed by that model too, with static permittivities, and its cell is lined up with the clean stack at the far atoms. The PAW files are Al_GW, O and Zr_sv. VASP's warning from BRMIX comes once, as a charged cell's run starts from neutral atoms' densities, and is harmless there. Where mixing didn't settle, a run went on by direct minimisation, and any error from FEXCP is that first try's.", "known_errors": "Against measurements, this study's HSE06 values (r²SCAN's at metals) were off on average by 0.32 eV (28.4%) in 55 shifts of atoms at interfaces or defects (with the right sign in 50 of the 51 of 0.3 eV or more), 0.33 eV (12.1%) in 16 shifts between layers (with the right sign in 16 of the 16 of 0.3 eV or more) and 0.42 eV (42% of a typical shift of 1 eV) in 38 lines counted from another element's or from a metal's Fermi level. Our marks are 25% with nine right signs in ten for each of the first two groups, and 0.5 eV for the third. By those, the first misses. Without GeO₂'s values, whose miss led us to change Ge's PAW file, the first group was 0.29 eV (26.6%) off, and the first misses. 49 more measured values have no calculated one. A measured peak's assignment to a bonding is itself often inferred, and some were measured on another shell, as Ga's and Ge's 3d. Of the shifts in the first two groups, O's 12 were 0.50 eV (32.1%) off. As a test of the frozen core, HSE06's shifts between gas molecules were set against all-electron ΔSCF in PySCF: Zr 3d was, in one shift, 0.09 eV (4%) too large; O 1s was, on average over 15 shifts, 0.02 eV (1%) off. In r²SCAN, a cell of twice the area moved six shifts in three clean stacks by up to 0.04 eV (4% of a shift of 1 eV), and a 4 × 4 mesh of k-points by up to 0.01. A shift between two layers includes this model's interface dipole. Its error can only be judged from the band offsets, which have the functional's own error too. Over this study's defects the size checks average 0.02, 0.03 and 0.07 eV at charges 0, ±1 and ±2 (about 9, 3 and 6% of the initial-state changes), though far-reaching forms have none. At ±3 and ±4, where few have one, the correction for the defect's images averages 0.4 eV (25%). No higher charge has one, so those are the least sure. ", "notes": ["With the defect in charge +2, a neighbouring O has moved into the vacant site; 6 bonds beyond the defect's own atoms have formed or broken, so the changes include a rearrangement of the stack.", "With the defect in charge 0, 6 bonds beyond the defect's own atoms have formed or broken, so the changes include a rearrangement of the stack.", "In HSE06, r²SCAN and PBEsol the hole on Zr28 in charge +1 moves the unpaired electrons among the defect's atoms, which is counted in its screening, though sudden photoemission need not do that.", "An unpaired electron splits the lines of the atoms that it lies on, and the values are of the mean."], "conventions": "A shift is positive where the binding energy is higher, and counts from a layer's mean line in the clean stack: Zr 3d and O 1s from that of the amorphous ZrO₂. A mean line is that of the layer's regular inner atoms, with their mean initial state and the mean screening of up to three of them. A shift's initial-state part is that of the core's Kohn–Sham level in the ground state, and its final-state part is the rest, which comes from how the hole is screened. Each binding energy is calculated as a difference from the same line in a gas, and put on an absolute scale by the measured O 1s at 539.9 eV in H₂O (as given in Huang, J. Chem. Theory Comput., 20, 7990, 2024). A shift uses no measured value. The valence edge of amorphous ZrO₂ is its bulk's, at the layer's middle in the clean stack, in each functional's own bands, and a crystal's includes spin–orbit coupling. Its distance from this cell's last filled level is our DFT code's, with r²SCAN's for PBEsol. A measurement from the Fermi level is higher by that level's height over the edge. An IAO charge is an atom's charge in our DFT code's intrinsic atomic orbitals, in HSE06, without the hole. Atoms keep their numbers in the clean stack. A depth counts from the plane that divides two layers, which an interface's own atoms can lie on either side of. Interface 1 is amorphous ZrO₂ under amorphous Al₂O₃. Interface 2 is amorphous ZrO₂ over amorphous Al₂O₃. Added atoms follow the last. A change is an atom's binding energy with the defect, less its own in the clean stack. Places in Å count from the defect's centre, with z across the layers.", "mean_lines_of_the_clean_stack": [{"line": "Zr 3d", "layer": "amorphous ZrO₂", "inner_atoms": 21, "of_which_a_hole_counts_in_the_mean": 3, "shift_eV": "the zero", "Zr 3d binding energy from the valence edge of amorphous ZrO₂, less that of gaseous ZrF₄ from the vacuum, eV": {"HSE06": -11.94, "r²SCAN": -11.14, "PBEsol": -10.84}, "standard_deviation_of_their_initial_state_shifts_in_PBEsol_eV": 0.17, "slope_of_the_layer's_initial_state_shifts_along_z_in_PBEsol_eV_per_nm": -0.05, "part of the line that is screening by the other layers, in the continuum model, eV": 0.04}, {"line": "O 1s", "layer": "amorphous ZrO₂", "inner_atoms": 39, "of_which_a_hole_counts_in_the_mean": 3, "shift_eV": "the zero", "O 1s binding energy from the valence edge of amorphous ZrO₂, eV": {"HSE06": 527.23, "r²SCAN": 527.95, "PBEsol": 528.38}, "standard_deviation_of_their_initial_state_shifts_in_PBEsol_eV": 0.19, "slope_of_the_layer's_initial_state_shifts_along_z_in_PBEsol_eV_per_nm": -0.05, "part of the line that is screening by the other layers, in the continuum model, eV": 0.04}, {"line": "O 1s", "layer": "amorphous Al₂O₃", "inner_atoms": 39, "of_which_a_hole_counts_in_the_mean": 3, "shift_eV": {"HSE06": 0.86, "r²SCAN": 0.94, "PBEsol": 0.85}, "O 1s binding energy from the valence edge of amorphous ZrO₂, eV": {"HSE06": 528.09, "r²SCAN": 528.88, "PBEsol": 529.23}, "standard_deviation_of_their_initial_state_shifts_in_PBEsol_eV": 0.44, "slope_of_the_layer's_initial_state_shifts_along_z_in_PBEsol_eV_per_nm": -0.32, "part of the line that is screening by the other layers, in the continuum model, eV": -0.08}], "the_same_atoms_in_the_clean_stack": [{"atom": "Zr28", "place": "4.6 Å into the amorphous ZrO₂ from interface 2", "bonds_angstrom": {"O222": 1.971, "O57": 2.05, "O58": 2.076, "O89": 2.094, "O79": 2.106, "O90": 2.551, "O184": 2.623}, "iao_charge": 1.62, "Zr 3d shift, eV": {"HSE06": -0.04, "r²SCAN": -0.02, "PBEsol": -0.01}, "parts_of_PBEsol's_shift_eV": {"initial_state": -0.07, "final_state": 0.06}}, {"atom": "O222", "place": "3.1 Å into the amorphous ZrO₂ from interface 2", "bonds_angstrom": {"Zr35": 1.917, "Zr28": 1.971}, "bond_angles_degrees": [157], "iao_charge": -0.71, "O 1s shift, eV": {"HSE06": -0.29, "r²SCAN": -0.22, "PBEsol": -0.24}, "parts_of_PBEsol's_shift_eV": {"initial_state": -0.28, "final_state": 0.04}}, {"atom": "O99", "place": "5.8 Å into the amorphous ZrO₂ from interface 1", "bonds_angstrom": {"Zr19": 2.053, "Zr21": 2.17, "Zr16": 2.27}, "bond_angles_degrees": [101, 102, 115], "iao_charge": -0.84, "O 1s shift, eV": {"HSE06": -0.12, "r²SCAN": -0.13, "PBEsol": -0.14}, "parts_of_PBEsol's_shift_eV": {"initial_state": -0.08, "final_state": -0.06}}, {"atom": "O89", "place": "5.9 Å into the amorphous ZrO₂ from interface 1", "bonds_angstrom": {"Zr28": 2.094, "Zr36": 2.099, "Zr40": 2.208, "Zr31": 2.258}, "iao_charge": -0.76, "O 1s shift, eV": {"HSE06": 0.47, "r²SCAN": 0.43, "PBEsol": 0.46}, "parts_of_PBEsol's_shift_eV": {"initial_state": 0.37, "final_state": 0.09}}], "with_the_defect": [{"charge": "+2", "net_spin_moment_mu_B": 0, "Fermi levels at which our DFT code's HSE06 has it lowest of the charges that stayed at the defect, in eV over the valence edge of amorphous ZrO₂ where that layer comes nearest, in a gap of 5.06 eV": [0.0, 3.1], "place": "5.7 Å into the amorphous ZrO₂ from interface 2", "new_bonds_angstrom": {"Zr21–O102": 2.47, "Zr31–O99": 2.07, "Zr31–O222": 2.1, "Zr31–O229": 2.39, "Zr36–O52": 2.42}, "broken_bonds_angstrom": {"Zr7–O52": 3.57, "Zr10–O42": 2.93, "Zr27–O215": 3.75, "Zr31–O179": 3.73, "Zr31–O216": 3.26, "Zr36–O184": 3.29}, "atoms_with_a_hole": [{"atom": "Zr28", "which": "2.4 Å from the defect's centre", "place": "4.7 Å into the amorphous ZrO₂ from interface 2", "bonds_angstrom": {"O57": 2.058, "O79": 2.061, "O89": 2.082, "O90": 2.092, "O222": 2.153, "O184": 2.261}, "iao_charge": 1.61, "Zr 3d shift, eV": {"HSE06": 0.47, "r²SCAN": 0.45, "PBEsol": 0.41}, "parts_of_PBEsol's_shift_eV": {"initial_state": 0.42, "final_state": -0.01}, "change_eV": {"HSE06": 0.51, "r²SCAN": 0.47, "PBEsol": 0.42}, "parts_of_PBEsol's_change_eV": {"initial_state": 0.5, "final_state": -0.08}}, {"atom": "O222", "which": "2.0 Å from the defect's centre", "place": "3.9 Å into the amorphous ZrO₂ from interface 2", "bonds_angstrom": {"Zr35": 2.073, "Zr31": 2.096, "Zr28": 2.153}, "bond_angles_degrees": [97, 110, 144], "iao_charge": -0.79, "O 1s shift, eV": {"HSE06": 0.96, "r²SCAN": 0.92, "PBEsol": 0.84}, "parts_of_PBEsol's_shift_eV": {"initial_state": 0.8, "final_state": 0.04}, "change_eV": {"HSE06": 1.25, "r²SCAN": 1.13, "PBEsol": 1.08}, "parts_of_PBEsol's_change_eV": {"initial_state": 1.08, "final_state": 0.0}}, {"atom": "O99", "which": "3.1 Å from the defect's centre", "place": "5.9 Å into the amorphous ZrO₂ from interface 1", "bonds_angstrom": {"Zr31": 2.069, "Zr19": 2.162, "Zr21": 2.185, "Zr16": 2.778}, "iao_charge": -0.82, "O 1s shift, eV": {"HSE06": 0.66, "r²SCAN": 0.61, "PBEsol": 0.56}, "parts_of_PBEsol's_shift_eV": {"initial_state": 0.56, "final_state": 0.0}, "change_eV": {"HSE06": 0.78, "r²SCAN": 0.74, "PBEsol": 0.7}, "parts_of_PBEsol's_change_eV": {"initial_state": 0.64, "final_state": 0.06}}, {"atom": "O89", "which": "2.6 Å from the defect's centre", "place": "6.0 Å into the amorphous ZrO₂ from interface 2", "bonds_angstrom": {"Zr28": 2.082, "Zr36": 2.167, "Zr40": 2.352, "Zr31": 2.4}, "iao_charge": -0.81, "O 1s shift, eV": {"HSE06": 0.32, "r²SCAN": 0.29, "PBEsol": 0.29}, "parts_of_PBEsol's_shift_eV": {"initial_state": 0.37, "final_state": -0.08}, "change_eV": {"HSE06": -0.15, "r²SCAN": -0.14, "PBEsol": -0.17}, "parts_of_PBEsol's_change_eV": {"initial_state": 0.01, "final_state": -0.18}}], "near_atoms_angstrom": {"O215": [-0.11, -0.42, 0.73], "Zr31": [-1.7, 0.45, -0.05], "O222": [-0.59, 0.69, -1.81], "Zr33": [0.59, -2.15, 0.12], "Zr28": [0.97, 1.91, -0.98], "O89": [-0.53, 2.51, 0.34], "O57": [2.43, 0.46, -0.97], "O97": [1.41, -1.9, -1.73], "O99": [-2.85, -1.17, 0.53], "O70": [-0.94, -2.73, -1.26], "O90": [2.1, 2.47, 0.69], "O77": [2.96, -0.15, 1.54], "O51": [-2.96, 1.83, 0.59], "O59": [-0.56, -3.48, 1.1], "O229": [-3.24, 0.21, -1.87], "O179": [-0.45, 2.3, 2.93], "O246": [2.34, -3.08, 0.6]}, "PBEsol's initial-state changes of the near atoms' lines, with no hole, eV": {"O215 1s": 0.39, "Zr31 3d": 0.41, "O222 1s": 1.08, "Zr33 3d": -0.03, "Zr28 3d": 0.5, "O89 1s": 0.01, "O57 1s": 0.33, "O97 1s": 0.48, "O99 1s": 0.64, "O70 1s": 0.52, "O90 1s": 0.55, "O77 1s": 0.14, "O51 1s": 0.29, "O59 1s": 0.46, "O229 1s": 0.76, "O179 1s": -0.49, "O246 1s": 0.25}}, {"charge": "+1", "net_spin_moment_mu_B": 1, "hirshfeld_spins_in_dft's_HSE06": {"Zr28": 0.2, "Zr31": 0.32, "Zr33": 0.22}, "Fermi levels at which our DFT code's HSE06 has it lowest of the charges that stayed at the defect, in eV over the valence edge of amorphous ZrO₂ where that layer comes nearest, in a gap of 5.06 eV": [3.11, 3.74], "place": "5.7 Å into the amorphous ZrO₂ from interface 2", "new_bonds_angstrom": {"Zr9–O237": 2.26}, "broken_bonds_angstrom": {"Zr36–O237": 3.17, "O86–Al161": 2.73}, "atoms_with_a_hole": [{"atom": "Zr28", "which": "2.1 Å from the defect's centre", "place": "4.6 Å into the amorphous ZrO₂ from interface 2", "bonds_angstrom": {"O222": 1.944, "O57": 1.989, "O79": 2.031, "O89": 2.037, "O90": 2.547, "O184": 2.642}, "iao_charge": 1.48, "Zr 3d shift, eV": {"HSE06": -0.46, "r²SCAN": -0.38, "PBEsol": -0.3}, "parts_of_PBEsol's_shift_eV": {"initial_state": -0.02, "final_state": -0.28}, "change_eV": {"HSE06": -0.42, "r²SCAN": -0.36, "PBEsol": -0.29}, "parts_of_PBEsol's_change_eV": {"initial_state": 0.05, "final_state": -0.34}}, {"atom": "O222", "which": "2.5 Å from the defect's centre", "place": "3.3 Å into the amorphous ZrO₂ from interface 2", "bonds_angstrom": {"Zr28": 1.944, "Zr35": 1.959}, "bond_angles_degrees": [164], "iao_charge": -0.73, "O 1s shift, eV": {"HSE06": 0.02, "r²SCAN": 0.07, "PBEsol": 0.03}, "parts_of_PBEsol's_shift_eV": {"initial_state": 0.06, "final_state": -0.03}, "change_eV": {"HSE06": 0.31, "r²SCAN": 0.29, "PBEsol": 0.27}, "parts_of_PBEsol's_change_eV": {"initial_state": 0.34, "final_state": -0.07}}, {"atom": "O99", "which": "3.2 Å from the defect's centre", "place": "5.8 Å into the amorphous ZrO₂ from interface 1", "bonds_angstrom": {"Zr19": 2.059, "Zr21": 2.186, "Zr16": 2.295}, "bond_angles_degrees": [100, 100, 112], "iao_charge": -0.85, "O 1s shift, eV": {"HSE06": -0.02, "r²SCAN": -0.04, "PBEsol": -0.06}, "parts_of_PBEsol's_shift_eV": {"initial_state": 0.07, "final_state": -0.13}, "change_eV": {"HSE06": 0.1, "r²SCAN": 0.09, "PBEsol": 0.09}, "parts_of_PBEsol's_change_eV": {"initial_state": 0.14, "final_state": -0.05}}, {"atom": "O89", "which": "2.4 Å from the defect's centre", "place": "6.0 Å into the amorphous ZrO₂ from interface 1", "bonds_angstrom": {"Zr28": 2.037, "Zr36": 2.109, "Zr31": 2.184, "Zr40": 2.301}, "iao_charge": -0.76, "O 1s shift, eV": {"HSE06": 0.92, "r²SCAN": 0.86, "PBEsol": 0.87}, "parts_of_PBEsol's_shift_eV": {"initial_state": 0.81, "final_state": 0.06}, "change_eV": {"HSE06": 0.45, "r²SCAN": 0.43, "PBEsol": 0.41}, "parts_of_PBEsol's_change_eV": {"initial_state": 0.44, "final_state": -0.03}}], "near_atoms_angstrom": {"Zr31": [-1.12, 0.76, 1.61], "Zr28": [0.96, 1.57, -1.1], "Zr33": [0.56, -2.09, 0.32], "O215": [-0.09, -0.98, 2.04], "O89": [-0.13, 2.33, 0.45], "O222": [-0.29, 0.76, -2.35], "O97": [1.42, -1.76, -1.55], "O57": [2.59, 0.46, -0.9], "O70": [-0.85, -2.66, -1.19], "O99": [-2.76, -1.44, 0.61], "O51": [-2.59, 2.05, 0.8], "O77": [3.14, -0.17, 1.53], "O179": [-0.25, 2.04, 2.87], "O90": [2.39, 2.51, 0.79], "O59": [-0.48, -3.6, 1.1], "O246": [2.36, -3.04, 0.59], "O216": [-2.78, 0.33, 2.75]}, "PBEsol's initial-state changes of the near atoms' lines, with no hole, eV": {"Zr31 3d": 0.22, "Zr28 3d": 0.05, "Zr33 3d": 0.14, "O215 1s": 0.48, "O89 1s": 0.44, "O222 1s": 0.34, "O97 1s": 0.15, "O57 1s": 0.34, "O70 1s": 0.1, "O99 1s": 0.14, "O51 1s": 0.27, "O77 1s": 0.04, "O179 1s": 0.19, "O90 1s": 0.11, "O59 1s": 0.25, "O246 1s": 0.19, "O216 1s": 0.13}}, {"charge": "0", "net_spin_moment_mu_B": 0, "Fermi levels at which our DFT code's HSE06 has it lowest of the charges that stayed at the defect, in eV over the valence edge of amorphous ZrO₂ where that layer comes nearest, in a gap of 5.06 eV": [3.76, 5.06], "place": "5.7 Å into the amorphous ZrO₂ from interface 2", "new_bonds_angstrom": {"Zr9–O237": 2.27, "Zr28–O97": 2.28, "Zr40–O111": 2.58}, "broken_bonds_angstrom": {"Zr3–O199": 2.86, "Zr28–O90": 3.17, "Zr28–O184": 3.29, "Zr36–O237": 3.23, "Zr38–O46": 2.91, "O86–Al161": 2.77}, "atoms_with_a_hole": [{"atom": "Zr28", "which": "1.8 Å from the defect's centre", "place": "4.5 Å into the amorphous ZrO₂ from interface 2", "bonds_angstrom": {"O222": 1.923, "O57": 2.008, "O89": 2.149, "O79": 2.242, "O97": 2.279}, "iao_charge": 1.34, "Zr 3d shift, eV": {"HSE06": -1.15, "r²SCAN": -1.02, "PBEsol": -0.87}, "parts_of_PBEsol's_shift_eV": {"initial_state": -0.49, "final_state": -0.38}, "change_eV": {"HSE06": -1.11, "r²SCAN": -1.0, "PBEsol": -0.86}, "parts_of_PBEsol's_change_eV": {"initial_state": -0.42, "final_state": -0.44}}, {"atom": "O222", "which": "2.9 Å from the defect's centre", "place": "2.9 Å into the amorphous ZrO₂ from interface 2", "bonds_angstrom": {"Zr28": 1.923, "Zr35": 1.932}, "bond_angles_degrees": [151], "iao_charge": -0.71, "O 1s shift, eV": {"HSE06": -0.19, "r²SCAN": -0.12, "PBEsol": -0.13}, "parts_of_PBEsol's_shift_eV": {"initial_state": -0.18, "final_state": 0.05}, "change_eV": {"HSE06": 0.1, "r²SCAN": 0.1, "PBEsol": 0.1}, "parts_of_PBEsol's_change_eV": {"initial_state": 0.1, "final_state": 0.0}}, {"atom": "O99", "which": "3.2 Å from the defect's centre", "place": "5.9 Å into the amorphous ZrO₂ from interface 1", "bonds_angstrom": {"Zr19": 2.07, "Zr21": 2.147, "Zr16": 2.226}, "bond_angles_degrees": [100, 102, 113], "iao_charge": -0.84, "O 1s shift, eV": {"HSE06": -0.07, "r²SCAN": -0.08, "PBEsol": -0.09}, "parts_of_PBEsol's_shift_eV": {"initial_state": -0.02, "final_state": -0.07}, "change_eV": {"HSE06": 0.06, "r²SCAN": 0.05, "PBEsol": 0.05}, "parts_of_PBEsol's_change_eV": {"initial_state": 0.06, "final_state": -0.01}}, {"atom": "O89", "which": "2.3 Å from the defect's centre", "place": "5.9 Å into the amorphous ZrO₂ from interface 2", "bonds_angstrom": {"Zr28": 2.149, "Zr36": 2.155, "Zr31": 2.2, "Zr40": 2.329}, "iao_charge": -0.79, "O 1s shift, eV": {"HSE06": 0.49, "r²SCAN": 0.45, "PBEsol": 0.48}, "parts_of_PBEsol's_shift_eV": {"initial_state": 0.53, "final_state": -0.05}, "change_eV": {"HSE06": 0.02, "r²SCAN": 0.02, "PBEsol": 0.02}, "parts_of_PBEsol's_change_eV": {"initial_state": 0.17, "final_state": -0.15}}], "near_atoms_angstrom": {"Zr28": [0.92, 0.95, -1.21], "Zr31": [-0.96, 0.8, 1.49], "Zr33": [0.55, -1.98, 0.35], "O89": [0.02, 2.3, 0.2], "O215": [-0.12, -1.01, 2.12], "O97": [1.25, -1.27, -1.57], "O222": [-0.24, 0.85, -2.74], "O57": [2.84, 0.48, -0.89], "O70": [-0.76, -2.71, -1.19], "O99": [-2.73, -1.47, 0.58], "O51": [-2.48, 2.05, 0.75], "O179": [-0.06, 2.1, 2.73], "O77": [3.21, -0.16, 1.53], "O59": [-0.49, -3.52, 1.13], "O90": [2.63, 2.48, 0.98], "O246": [2.4, -2.93, 0.45], "O216": [-2.71, 0.37, 2.71]}, "PBEsol's initial-state changes of the near atoms' lines, with no hole, eV": {"Zr28 3d": -0.42, "Zr31 3d": -0.22, "Zr33 3d": -0.17, "O89 1s": 0.17, "O215 1s": 0.25, "O97 1s": 0.45, "O222 1s": 0.1, "O57 1s": 0.07, "O70 1s": 0.06, "O99 1s": 0.06, "O51 1s": 0.18, "O179 1s": 0.09, "O77 1s": -0.14, "O59 1s": 0.02, "O90 1s": -0.2, "O246 1s": 0.18, "O216 1s": -0.15}}], "agreement_of_the_functionals_on_the_changes": {"margin": 0.1, "all methods": {"on_each_atom's_sign": {"agree": 8, "disagree": 0, "too_close_to_tell": 4}, "on_each_pair's_order": {"agree": 59, "disagree": 0, "too_close_to_tell": 7}}, "r²SCAN against HSE06": {"on_each_atom's_sign": {"agree": 8, "disagree": 0, "too_close_to_tell": 4}, "on_each_pair's_order": {"agree": 59, "disagree": 0, "too_close_to_tell": 7}, "mean_difference": -0.00667, "mean_absolute_difference_as_percent_of_the_mean_size": 8.4, "mean_absolute_difference_in_changes_between_atoms_as_percent_of_their_mean_size": 8.9}, "PBEsol against HSE06": {"on_each_atom's_sign": {"agree": 8, "disagree": 0, "too_close_to_tell": 4}, "on_each_pair's_order": {"agree": 59, "disagree": 0, "too_close_to_tell": 7}, "mean_difference": -0.00667, "mean_absolute_difference_as_percent_of_the_mean_size": 16.0, "mean_absolute_difference_in_changes_between_atoms_as_percent_of_their_mean_size": 16.8}}, "median minutes for one hole on 32 CPUs, with each functional starting from the last one's orbitals": {"PBEsol": 2.9, "r²SCAN": 3.8, "HSE06": 25.3}, "run_times": ["single points of the ground state in VASP, in PBEsol, then r²SCAN, then HSE06, 4 runs (249 to 250 atoms): 2,039 to 5,846 s each on 32 vCPUs (AMD EPYC, Intel Xeon).", "single points with a core hole in VASP, in PBEsol, then r²SCAN, then HSE06, 25 runs (249 to 250 atoms): 1,366 to 3,972 s each on 32 vCPUs (AMD EPYC, Intel Xeon).", "single points with a core hole in VASP, in PBEsol, then r²SCAN (249 atoms): 565 s on 32 vCPUs (AMD EPYC)."]}